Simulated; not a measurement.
{"formula": "K3Cu2NiBr9", "space_group": "C2/m", "property": "electric field gradients and quadrupole couplings", "method": {"name": "r²SCAN+U+rVV10 (U = 3 eV on Cu and 2.4 eV on Ni)", "program": "our DFT code", "known_error": "In our tests on 74 crystals, none a known magnet or with a U, 83 quadrupole couplings lay typically 10% from the measured ones, but small ones can be far off, and in four salts with nearly degenerate d orbitals Fe's Mössbauer splittings were mostly 1.6 to 3 times too large."}, "notes": ["The gradients are for atoms at rest. Vzz is the tensor's principal value of largest size. A coupling is the size of eQVzz/h, for the isotope's tabulated quadrupole moment Q (Stone, IAEA, INDC(NDS)-0833, 2021). A site's number counts its element's sites in the structure's order.", "The gradient at Ni is less sure than the known error says. In our repeats of gradients over 0.3 × 10²¹ V/m² that passed our other checks, our DFT code's and VASP's sizes differed by over a quarter at 17 of 48 sites of Ni and 12 of 44 of Ir, against 4% of all others.", "The remaining notes are on the crystal's structure and ground state.", "In our tests on five chlorides and bromides, the gap in r²SCAN with a U was up to 1.5 eV too narrow.", "r²SCAN+U+rVV10 can choose the wrong magnetic order, or give one to a crystal that really has none.", "Where Cu is beyond divalent, the gap and the moments can be false: r²SCAN with a U gave both to LaCuO₃, whose films are paramagnetic metals (Wang et al., arXiv:2504.07369, 2025).", "With a U, an order of the d orbitals can distort a crystal far more than it really does."], "caution": "The crystal's structure or ground state is in some doubt; see the notes after the results.", "values": {"sites": {"K1": {"Vzz_1e21_V_per_m2": -1.92, "asymmetry": 0.58, "isotope": "39K", "quadrupole_coupling_size_MHz": 2.79, "highest_NQR_line_MHz": 1.47}, "K2": {"Vzz_1e21_V_per_m2": 0.43, "asymmetry": 0.0, "isotope": "39K", "quadrupole_coupling_size_MHz": 0.633, "highest_NQR_line_MHz": 0.317}, "Cu": {"Vzz_1e21_V_per_m2": -11.2, "asymmetry": 0.01, "Vzz_axis": "towards a neighbouring Br", "isotope": "63Cu", "quadrupole_coupling_size_MHz": 59.5, "highest_NQR_line_MHz": 29.8}, "Ni": {"Vzz_1e21_V_per_m2": -8.07, "asymmetry": 0.02, "isotope": "61Ni", "quadrupole_coupling_size_MHz": 31.6, "highest_NQR_line_MHz": 15.8}, "Br1": {"Vzz_1e21_V_per_m2": 22.1, "asymmetry": 0.02, "isotope": "79Br", "quadrupole_coupling_size_MHz": 165, "highest_NQR_line_MHz": 82.4}, "Br2": {"Vzz_1e21_V_per_m2": 45.5, "asymmetry": 0.11, "isotope": "79Br", "quadrupole_coupling_size_MHz": 339, "highest_NQR_line_MHz": 170}, "Br3": {"Vzz_1e21_V_per_m2": 29.0, "asymmetry": 0.05, "isotope": "79Br", "quadrupole_coupling_size_MHz": 216, "highest_NQR_line_MHz": 108}, "Br4": {"Vzz_1e21_V_per_m2": 40.9, "asymmetry": 0.14, "isotope": "79Br", "quadrupole_coupling_size_MHz": 305, "highest_NQR_line_MHz": 153}}}, "structure": {"cell": {"a": 13.074, "b": 7.009, "c": 8.842, "beta": 94.06}, "sites": [["K", "2a", 0, 0, 0], ["K", "4i", 0.3378, 0, 0.6779], ["Cu", "4i", 0.3408, 0, 0.1618], ["Ni", "2c", 0, 0, 0.5], ["Br", "2b", 0, 0.5, 0], ["Br", "4e", 0.25, 0.25, 0], ["Br", "4i", 0.1302, 0, 0.3183], ["Br", "8j", 0.1112, 0.257, 0.6471]], "relaxed_in": "r²SCAN+U+rVV10 (U = 3 eV on Cu and 2.4 eV on Ni)", "starting_structure": "a calculated one from the Alexandria database"}, "ground_state": {"method": "r²SCAN+U+rVV10", "program": "our DFT code", "energy_above_hull_meV_per_atom": 61, "magnetic_order": "antiferromagnetic", "kind_of_order_is_decided_in_this_method": false}, "notes_on_the_results": {"notes": ["Among the atoms of Cu, Vzz lies along 2 different directions.", "By Löwdin's projections, Cu's d orbitals hold 9.62 electrons, and dxy + dx²−y² − (dxz + dyz)/2 − dz² is −0.33, with z along the axis of Vzz. These counts move charge from anions to cations, so they compare only between sites with like neighbours, and to about 0.03 electron. A positive imbalance makes Vzz more positive, but uneven p orbitals, which aren't counted, often outweigh it.", "The gradients are those of the magnetic state, whose order, uneven filling of the orbitals or slight distortion can give a site a gradient or an asymmetry that the structure's symmetry forbids. Where it makes a site's atoms differ, the largest is given. Vzz runs from +21.3 to +22.1 at Br1. An NQR line leaves out the hyperfine field of that order, which would split it.", "The remaining notes are on the crystal's structure and ground state.", "The crystal's relaxation began in space group P-3m1 with 15 atoms in the primitive cell, and didn't keep that symmetry.", "The magnetic order is undecided, since the orders that were compared may have ended in different structures or states.", "Against the structure on which the magnetic orders were first compared, the lowest one's relaxation strains the crystal by up to 6.6% and shifts atoms by up to 0.46 Å.", "The electrons with a U may settle in several states, and this is the lowest that a search found in this cell."]}, "run_times": {"this_property": ["Our DFT code, r²SCAN+U+rVV10 single point with electric field gradients (60 atoms, 96 k-points, spin-polarised): 5.8 min on 32 vCPUs (Intel Xeon).", "Our DFT code, r²SCAN+U+rVV10 single point (60 atoms, 96 k-points, spin-polarised): 9.2 min on 32 vCPUs (Intel Xeon).", "Together these used 8.0 vCPU-hours."]}}